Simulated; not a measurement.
{"formula": "MgTiO3", "space_group": "R-3", "property": "the optical frequencies, with the atoms that move in each", "method": {"name": "lattice dynamics at Γ, starting from the crystal as relaxed in rev-vdW-DF2", "program": "VASP 6.6.1", "run_in": "rev-vdW-DF2", "as_run": ["VASP calculated the vibrations at Γ from displacements in rev-vdW-DF2, for the relaxed crystal."], "in_general": "The harmonic frequencies at the zone centre of the primitive cell are calculated in the ground state's own method and magnetic order, for a metal or an insulator. They leave out the longitudinal shift, anharmonicity and the rest of the zone, so they can't show that a crystal is stable. Against 15 or more crystals' measurements, r²SCAN's and HSE06's highest frequency was typically 2 or 3% off, more if soft. Our DFT code gives the force constants, or VASP the forces on displaced atoms, from which our own scripts take them. The scripts impose the crystal's symmetry and the acoustic sum rule, and find the modes."}, "notes": ["VASP calculated the vibrations at Γ from displacements in rev-vdW-DF2, for the relaxed crystal."], "values": {"lowest_optical_vibration_at_Γ_in_cm⁻¹": 221, "highest_vibration_at_Γ_without_the_longitudinal_shift_in_cm⁻¹": 697}, "structure": {"cell": {"a": 5.072, "c": 13.929}, "sites": [["Mg", "6c", 0, 0, 0.145], ["Ti", "6c", 0, 0, 0.3561], ["O", "18f", 0.0174, 0.3716, 0.92]], "relaxed_in": "rev-vdW-DF2", "starting_structure": "a measured one from the Crystallography Open Database"}, "notes_on_the_results": {"notes": ["Optical vibrations at Γ in cm⁻¹, each with the element that has the largest share of its kinetic energy: 221 (76% Ti), 259 (×2, 45% O), 276 (×2, 86% O), 296 (72% Mg), 298 (57% O), 314 (×2, 50% Ti), 317 (×2, 55% Mg), 343 (×2, 60% Mg), 385 (96% O), 400 (47% O), 432 (×2, 92% O), 474 (×2, 64% O), 479 (98% O), 492 (63% O), 539 (×2, 85% O), 634 (×2, 84% O), 692 (93% O), 697 (98% O). In a polar crystal these are the transverse frequencies.", "Each element's frequency in cm⁻¹, if one of its atoms moved in every primitive cell, all in step, with the other atoms held, as a root mean square over sites and directions: Mg 314, Ti 346 and O 459. The root mean square of all the frequencies at Γ, with the three acoustic ones as zero, is 412 cm⁻¹."]}, "run_times": {"this_calculation": ["VASP, rev-vdW-DF2 forces in one displaced cell for Γ phonons, 10 runs (10 atoms, 98 k-points): 93 s to 3.5 min each on 16 vCPUs, summing to 22 min."]}}